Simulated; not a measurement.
{"fragment": "Ni(CO)4", "formula": "NiC4O4", "covered_by": "CH3*, 6 in the cell, or 5.2 a nm²", "face": "NiSi₂(111)", "about": "Part of a network of reactions for the thermal atomic layer deposition of NiSi2 on itself. The slab was cut from the crystal at rev-vdW-DF2's lattice (a = 5.437 Å), and is 10.9 Å thick, with its lowest 50% of atoms held and Si outermost. In rev-vdW-DF2 it had the lowest surface energy of 18 endings of 9 low-index faces that aren't polar, each in its smallest cell, at chemical potentials midway between those of the film's equilibria with its two neighbouring solids. In rev-vdW-DF2's tests of this slab with Cl, CO and an adatom, a finer k-mesh than the energies' moved an energy of adsorption by up to 0.02 eV (2.5%), a wider cell (where the site was the same) by 0.009 eV (1.1%), and more held layers by 0.01 eV (1.2%), where the percentages are of those energies' mean size.", "method": "Plane-wave PAW DFT in our DFT code. rev-vdW-DF2 made the structures and vibrations, from starts that learned potentials proposed, and r²SCAN+rVV10, optB88-vdW and RPBE are single points on those structures. optB88-vdW is close kin to rev-vdW-DF2, so their agreement shows little. RPBE has no dispersion, so it binds large fragments too weakly, to the slab and to each other. A star marks what is adsorbed. Energies are electronic, with no zero-point energy unless they say so. PET-MAD ran with D3 dispersion. The slab is Ni36Si72, with its lowest 54 atoms held, in a cell of 1.15 nm² by 32.5 Å, with a dipole correction. Its k-mesh is 2×2 shifted for structures and 3×3 shifted for energies, which are extrapolated from a Gaussian smearing of 0.2 eV. Each energy had a search for lower electronic states. rev-vdW-DF2's also tested for a magnet, and the other methods have spin only where it found one. In a bond or a structure the slab's atoms are marked (s) and the layer's (l), and z is from the slab's highest atom under the layer alone. Atoms count as bonded within 1.22 times the sum of their covalent radii plus 0.1 Å, and hollows of different stacking aren't told apart. Wavenumbers are with the slab held still, so by the reduced mass the stretch of a bond to one of its atoms is too low, by up to about half where that atom is much the lighter. The layer is held still too, so the stretch of a heavy atom's bond to one of its light atoms can be several times too low. The layer's copies are spectators, and whatever the equation names is added to them. Every structure has that same count, which stay whole on the slab but are arranged anew, and its energy is taken against the layer alone, as its own search arranged it, which needn't be the lowest way. What is added can squeeze the spectators into the rest of a small cell, which can cost more than on a wide face at this coverage. Only a metal atom that is added, bare or in a complex, may bond to spectators, and not if one of its ligands is their like. Any other bond to one counts as another species, and so as another step. Whether such a layer would form, or last at a process's temperature, isn't tested here.", "the_layer_alone_in_rev-vdW-DF2": {"copies_by_their_bonds": {"C to 1 Si": 6}}, "known_errors": ["Against 9 binding energies of H, O and small molecules on Ru, Rh and Ir, derived from measurements, the mean absolute error was 0.33 eV (29% of the mean size) in rev-vdW-DF2, 0.49 (43%) in r²SCAN+rVV10, 0.33 (29%) in optB88-vdW and 0.29 (25%) in RPBE. In rev-vdW-DF2, all of them were too strong. RPBE's error is mostly that of NH₃ and two alkanes, which it binds too weakly or not at all. In rev-vdW-DF2, 7 differences between them of over 0.2 eV (0.61 on average) were 25% off, and 100% had the right sign. So rev-vdW-DF2 missed our pass mark (0.2 eV and 25%, with differences under 50% off and 85% right in sign). Trends between faces are barely tested. No measured case had a halogen, a precursor or a large ligand, or was on Mo or a compound.", "In all 26 whole reactions that were checked against tabulated enthalpies (of metal halides, carbonyls and RuO₄), all four methods put the way from the gaseous precursor to the film too far uphill, by a mean 1.6 to 1.9 eV a molecule (47% to 57% of the mean size). Their spread doesn't show this error, and how it's shared among the steps is unknown.", "That check is of clean faces. Among spectators only two values were checked, water's binding among O on Ru and CO's barrier to burning among O on Rh (with 0.44 of a layer, against the measured 0.5), and the mean absolute error was 0.18 eV (20% of the mean size) in rev-vdW-DF2, 0.33 (37%) in r²SCAN+rVV10, 0.18 (21%) in optB88-vdW and 0.27 (30%) in RPBE. These are too few for a pass.", "A lower arrangement may exist. A fragment that is no step's reactant has seldom had such a start.", "Of 161 random states and tops on covered faces, a search twice as long from another seed found one lower by over 0.1 eV for 29 (18%), by 1.12 eV at most, and only a higher one for 25. It found one for 1 of the 2 that had none.", "In 14 random cases with no spin in the narrower cells, VASP's r²SCAN+rVV10 gave the saddles' heights over their two ends within 0.008 eV of this program's on average (1.0% of their mean size), and 0.04 eV at worst."], "search": "The learned potential PET-MAD relaxed 56 starts, and then 32 changes to the lowest. The starts brought the free molecule down onto the layer or into a hole in it, or took its poses from the clean face, so a lower form may lie behind a barrier. Another learned potential relaxed the lowest again. DFT relaxed 3 of the proposed structures.", "reaction": "Ni(CO)4(g) → Ni(CO)4*", "its_energy_eV": {"covered": {"rev-vdW-DF2": -0.36, "r²SCAN+rVV10": -0.43, "optB88-vdW": -0.53, "RPBE": 0.33, "range": "0.86 eV, 208% of their mean size (0.17 eV without RPBE)", "signs": "differ, but only by RPBE's"}, "clean": {"rev-vdW-DF2": -0.37, "r²SCAN+rVV10": -0.43, "optB88-vdW": -0.5, "RPBE": 0.2}}, "rise_from_the_clean_face_eV": {"rev-vdW-DF2": 0.01, "r²SCAN+rVV10": 0.0, "optB88-vdW": -0.03, "RPBE": 0.13, "range": "0.16 eV, of values near zero (0.04 eV without RPBE)", "signs": "too near zero to tell"}, "in_rev-vdW-DF2": {"bonded": "it lies clear of the slab", "bonded_on_the_clean_face": "no bond to the slab", "bonds_to_the_slab_Å": "none, and the nearest contact is 3.65 Å", "own_bonds_Å": {"Ni1–C2": 1.81, "C2–O3": 1.15, "Ni1–C4": 1.81, "C4–O5": 1.15, "Ni1–C6": 1.81, "C6–O7": 1.15, "Ni1–C8": 1.81, "C8–O9": 1.15}, "bader_charge_e": -0.05, "bader_charges_e": {"Ni1": 0.59, "C2": 0.96, "O3": -1.13, "C4": 0.96, "O5": -1.13, "C6": 0.97, "O7": -1.11, "C8": 0.96, "O9": -1.13}, "work_function_eV": {"the_layer_alone": 4.17, "with_it": 4.11}, "wavenumbers_cm-1": "21 23 30 33 34 36 68 69 79 79 79 278 279 283 402 456 456 457 468 471 472 481 482 2017 2018 2040 2098", "to_the_nearest_spectators_Å": ["O3–H(l) 2.73", "O9–H(l) 2.74", "O5–H(l) 2.75"], "structure_Å": "Ni1 0.00 0.00 4.46; C2 -1.46 0.90 3.88; O3 -2.39 1.49 3.55; C4 -0.05 -1.72 3.89; O5 -0.08 -2.82 3.58; C6 -0.01 0.01 6.27; O7 -0.02 0.01 7.42; C8 1.52 0.81 3.89; O9 2.49 1.33 3.58; H(l) -4.74 0.91 2.30; H(l) 3.22 3.63 2.28; H(l) 1.58 -4.58 2.28"}, "run_times": ["a search for a fragment's layers with the learned potential PET-MAD (180 atoms): 7,710 s on 16 vCPUs (AMD EPYC).", "anneals by molecular dynamics, and relaxations with a learned potential, and not DFT (132 atoms): 97 s on one shared H100.", "relaxations with a learned potential, and not DFT, 2 runs (132 to 141 atoms): 1 to 2 s each on one shared H100.", "rev-vdW-DF2 relaxation of a slab in our DFT code, 6 runs (132 to 141 atoms): 87 to 456 s each on 16 vCPUs (AMD EPYC, Intel Xeon).", "rev-vdW-DF2 single point on a slab in our DFT code, with a search for lower electronic states, 4 runs (132 to 141 atoms): 36 to 1,169 s each on 16 vCPUs (AMD EPYC, Intel Xeon).", "a search for a fragment's poses with the learned potential PET-MAD (117 atoms): 2,075 s on 16 vCPUs (Intel Xeon).", "a search for a fragment's poses among spectators with the learned potential PET-MAD (141 atoms): 957 s on 16 vCPUs (Intel Xeon).", "r²SCAN+rVV10 single point on a slab in our DFT code, with a search for lower electronic states, 2 runs (132 to 141 atoms): 187 to 308 s each on 16 vCPUs (AMD EPYC, Intel Xeon).", "optB88-vdW single point on a slab in our DFT code, with a search for lower electronic states, 2 runs (132 to 141 atoms): 60 to 161 s each on 16 vCPUs (AMD EPYC, Intel Xeon).", "RPBE single point on a slab in our DFT code, with a search for lower electronic states, 2 runs (132 to 141 atoms): 53 to 199 s each on 16 vCPUs (AMD EPYC, Intel Xeon).", "rev-vdW-DF2 force constants of an adsorbate by finite differences in our DFT code, 2 runs (141 atoms): 875 to 909 s each on 16 vCPUs (AMD EPYC, Intel Xeon)."]}